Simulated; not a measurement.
{"formula": "Ta5VSn2", "space_group": "P-4m2", "property": "Bader charges", "method": {"name": "r²SCAN, with Bader's analysis of the density", "program": "our DFT code", "known_error": "In our tests on over 100 crystals, our DFT code's and VASP's mean charges of an element differed by 0.01 e in the median, and by about 0.3 e at most, in perchlorates, where our DFT code's match a calculation with all the electrons."}, "notes": ["Sites are numbered by element in the order of the structure's list, and are given only where an element's atoms differ by 0.05 e or more.", "A Bader charge is not an oxidation state: in a salt it's usually smaller, and in an alloy it also counts how the atoms share the space.", "Our own script averages the atoms' charges, and gives any maximum of the density on a bond between two like atoms of a non-metal or metalloid to those atoms.", "Electrons between the atoms, as in an electride, count as an atom's unless the density has a maximum there.", "The values leave out spin–orbit coupling.", "The remaining notes are on the crystal's structure and ground state.", "r²SCAN puts grey tin, the reference for Sn, about 0.1 eV per atom too far below white tin, the metal (against the real difference in Mehl et al., arXiv:2010.07168). So a metal's formation energy can be about 0.1 eV too high for each Sn atom, as our fit to measured intermetallics also finds, with a wide scatter. That changes its energy above the hull only where elemental Sn is a competing phase.", "r²SCAN can give a metal moments that are too large, or that the real one lacks, and can choose the wrong order."], "values": {"mean_charges_e": {"Ta": 0.25, "V": 0.6, "Sn": -0.92}, "charges_of_unlike_sites_e": {"Ta1": 0.19, "Ta2": 0.26}, "mean_basin_volumes_Å3": {"Ta": 17.8, "V": 12.9, "Sn": 21.6}}, "structure": {"cell": {"a": 5.26, "c": 5.24}, "sites": [["Ta", "1a", 0, 0, 0], ["Ta", "4k", 0.2501, 0.5, 0.2414], ["V", "1d", 0, 0, 0.5], ["Sn", "2g", 0, 0.5, 0.7409]], "relaxed_in": "r²SCAN", "starting_structure": "a calculated one from the Open Quantum Materials Database"}, "ground_state": {"method": "r²SCAN", "program": "our DFT code", "energy_above_hull_meV_per_atom": 28, "magnetic_order": "antiferromagnetic"}, "run_times": {"this_property": ["Our DFT code, r²SCAN single point with Bader charges (16 atoms, 300 k-points, spin-polarised): 67 s on 16 vCPUs (AMD EPYC)."]}}